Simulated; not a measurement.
{"material": "PdSi on β-Ga₂O₃(100)", "family": "contacts to zinc oxide and gallium oxide", "design": {"semiconductor": "beta-Ga2O3", "face": "(100)", "contact": "PdSi"}, "name": "PdSi on β-Ga₂O₃(100)", "semiconductor": "beta-Ga2O3", "semiconductor_face": "(100)", "contact": "PdSi", "contact_structure": "MnP type", "contact_space_group": "Pnma", "spin": "none, so any magnetic order is left out", "terminating_element": null, "segregated_element": null, "method": "Periodic cells of alternating semiconductor and contact, each with two interfaces and its own orientation of the contact, which takes the strain. The learned potential PET-MAD chose each cell's endings and arrangement. The DFT code then relaxed all but the semiconductor's middle in r²SCAN (with that build's own PAW datasets, at 540 eV). That build's own runs of the bulk crystals set its energies and levels against tables of the crystals' lattices, energies of formation and HSE06 band edges. Those tables and the comparison with measurements were made beforehand, with older builds of the DFT code. A barrier joins r²SCAN's Fermi level to the bulk's HSE06 band edges through the electrostatic potential in that middle. It and the interface energy are means of the cell's two interfaces. The interface energy is against the bulk semiconductor and the strained contact, whose strain energy is the learned potential's, at the chemical potentials given, which are in the middle of any range that is left free, and against the pure element for any added atoms. That with no reservoir has each cell at the potentials that favour it least, of those that the two crystals allow. A relaxation has settled once its forces are under 0.12 eV/Å and the next step promises under 0.03 eV, or once they are under 0.35 eV/Å and two steps have gained under 0.03 eV.", "check_against_measurements": {"summary": "This method failed its comparison with measurements on such contacts. Against published electron barriers of 28 contacts on ZnO and β-Ga₂O₃, it was 0.57 eV off (root mean square), and 0.28 eV too low on average. The difference between two contacts was 0.75 eV off, which is worse than the 0.25 eV of predicting none, as it makes barriers vary with the metal far more than measured ones do. Compounds and interface energies are unchecked. That comparison came before the search was made to favour stoichiometric faces, and a rerun of most of its cases was still worse than predicting none. The calculated gaps of ZnO and β-Ga₂O₃ are only 2.50 and 4.19 eV, against a measured 3.35 (as quoted in Allen's thesis, University of Canterbury, 2008) and 4.88 (as quoted by Mock et al., Physical Review B 96, 245205, 2017), so hole barriers are probably too low. So these values are this method's, and aren't known to be a real contact's.", "properties": {}}, "notes": ["with one cell, the barrier is that of the arrangement found, and another search could give a different one", "every interface is clean and at 0 K; the search lets the outer 3 to 4 Å of each crystal mix, which for a reactive metal can take up most or all of the contact, as that may be only 11 Å thick", "the search is short and can miss the lowest arrangement, and the barriers have no image lowering or band bending", "the k-mesh is shifted to leave out the zone's centre, so states at a band's very edge aren't sampled; a negative barrier means that the Fermi level lies in the band, and its size is rough", "in choosing the cells, any more or less O than a stoichiometric face has was priced at whichever end of the semiconductor's range of chemical potentials favours it least"], "caution": "Some of these results are doubtful; see the notes after them.", "electron_barrier_eV": 0.0, "hole_barrier_eV": 4.19, "hse06_band_gap_eV": 4.19, "interface_energy_J_per_m2": null, "interface_energy_with_no_reservoir_J_per_m2": null, "values_are": "means over the cells", "cells_without_a_result": 0, "barrier_standard_error_eV": 0.27, "barrier_standard_error_is": "from the 0.27 eV by which such a contact's cells usually scatter", "chemical_potentials_against_the_elements_eV": {"Ga": -2.61, "O": -1.74, "Pd": -0.51, "Si": -0.51}, "cells": [{"contact_face": "(010)", "contact_strains_percent": [4.1, -0.9], "area_angstrom2": 35.3, "formula": "Ga34O52Pd16Si16", "electron_barrier_eV": 0.0, "hole_barrier_eV": 4.19, "interface_energy_J_per_m2": null, "k_mesh": [6, 4, 1], "largest_force_eV_per_angstrom": 0.082, "relaxation_settled": true, "thickest_mixed_layer_angstrom": 1.5, "contact_atoms": 32, "contact_atoms_over_3.6_angstrom_from_the_semiconductors": 15, "structure_from_the_learned_potential": {"lattice_angstrom": [[0.0, 5.808, 0.0], [-6.077, 0.0, 0.0], [1.05, 1.626, 40.27]], "species": ["Si", "Pd", "Pd", "Si", "Pd", "Pd", "Si", "Ga", "Si", "O", "O", "O", "O", "O", "O", "Ga", "Ga", "Ga", "Ga", "O", "O", "O", "O", "Ga", "Ga", "Ga", "Ga", "O", "O", "O", "O", "O", "O", "O", "O", "Ga", "Ga", "Ga", "Ga", "O", "O", "O", "O", "Ga", "Ga", "Ga", "Ga", "O", "O", "O", "O", "O", "O", "O", "O", "Ga", "Ga", "Ga", "Ga", "O", "O", "O", "O", "Ga", "Ga", "Ga", "Ga", "O", "O", "O", "O", "O", "O", "O", "O", "Ga", "Ga", "Ga", "Ga", "O", "O", "O", "O", "Ga", "Ga", "Ga", "O", "Ga", "O", "O", "O", "O", "Si", "O", "Ga", "Si", "Pd", "Pd", "Pd", "Si", "Si", "Pd", "Pd", "Si", "Si", "Pd", "Si", "Si", "Pd", "Pd", "Pd", "Si", "Si", "Pd", "Si", "Si", "Pd", "Pd"], "cartesian_positions_angstrom": [[-3.77, 5.385, -16.072], [-5.336, 1.464, -16.013], [-6.074, 4.314, -15.94], [-1.554, 2.455, -15.819], [-2.675, 4.172, -14.382], [-3.089, 1.376, -14.312], [-4.992, 2.926, -14.097], [-4.752, 5.494, -13.548], [-1.23, 1.316, -12.854], [-0.12, 2.641, -12.859], [-0.288, 0.003, -12.753], [-1.682, 1.486, -11.196], [-4.488, 4.336, -11.018], [-4.524, 1.755, -10.954], [-1.551, 4.093, -10.927], [-5.966, 3.099, -10.861], [-3.075, 2.976, -10.706], [-1.537, 5.74, -10.063], [-4.556, 0.139, -10.045], [-0.022, 0.074, -9.065], [-3.031, 0.073, -9.027], [0.004, 2.904, -8.939], [-3.028, 2.887, -8.844], [-4.575, 2.936, -7.836], [-1.488, 2.934, -7.835], [-0.003, 5.769, -7.049], [-3.037, 5.757, -7.05], [-4.567, 4.564, -7.03], [-1.509, 4.561, -7.023], [-4.568, 1.342, -6.908], [-1.506, 1.345, -6.897], [-3.038, 0.151, -5.08], [0.001, 0.153, -5.07], [-3.038, 2.77, -4.931], [0.0, 2.77, -4.931], [-1.519, 1.561, -4.864], [-4.557, 1.561, -4.864], [-3.038, 4.38, -4.054], [0.0, 4.38, -4.054], [-1.519, 4.423, -3.02], [-4.557, 4.423, -3.02], [-1.519, 1.426, -2.931], [-4.557, 1.426, -2.931], [0.0, 1.469, -1.897], [-3.038, 1.469, -1.897], [-1.519, 4.288, -1.087], [-4.557, 4.288, -1.087], [0.0, 3.079, -1.02], [-3.038, 3.079, -1.02], [0.0, 5.69, -0.913], [-3.038, 5.69, -0.913], [-1.519, 4.504, 0.913], [-4.557, 4.504, 0.913], [-1.519, 1.308, 1.02], [-4.557, 1.308, 1.02], [0.0, 0.099, 1.087], [-3.038, 0.099, 1.087], [-1.519, 2.918, 1.897], [-4.557, 2.918, 1.897], [0.0, 2.961, 2.931], [-3.038, 2.961, 2.931], [0.0, 5.772, 3.02], [-3.038, 5.772, 3.02], [-4.557, 0.006, 4.054], [-1.519, 0.006, 4.054], [0.0, 2.826, 4.864], [-3.038, 2.826, 4.864], [-4.557, 1.616, 4.931], [-1.519, 1.616, 4.931], [-4.553, 4.236, 5.079], [-1.522, 4.235, 5.068], [-0.013, 3.042, 6.894], [-3.02, 3.044, 6.9], [-0.013, 5.649, 6.993], [-3.03, 5.623, 7.065], [-4.573, 4.442, 7.046], [-1.512, 4.428, 7.051], [-2.988, 1.462, 7.845], [-0.011, 1.452, 7.838], [-4.539, 1.509, 8.839], [-1.498, 1.476, 8.954], [-4.617, 4.304, 9.006], [-1.511, 4.31, 9.062], [-3.082, 4.493, 9.944], [-0.013, 4.211, 10.133], [-4.591, 1.398, 10.697], [-3.062, 0.285, 10.892], [-1.373, 1.204, 10.893], [-6.053, 2.58, 11.01], [-5.957, 0.038, 11.022], [-3.244, 3.008, 11.133], [-1.539, 4.304, 12.711], [-2.711, 3.203, 12.71], [-1.896, 1.671, 12.847], [-0.374, 4.213, 14.169], [-2.627, 1.238, 14.343], [-4.193, 3.122, 14.505], [-4.832, 0.301, 14.472], [-1.235, 0.122, 15.987], [-5.782, 2.006, 15.912], [-3.487, 4.902, 15.965], [-1.927, 2.994, 16.118], [-4.307, 3.048, 17.607], [-0.477, 4.089, 17.671], [-2.712, 1.139, 17.669], [-4.982, 0.15, 17.683], [-5.73, 2.042, 19.322], [-3.528, 4.909, 19.325], [-1.233, 0.133, 19.338], [-1.979, 3.031, 19.308], [-4.279, 3.039, 21.052], [-0.493, 4.042, 20.993], [-2.713, 1.16, 20.988], [-4.989, 0.133, 20.987], [-5.763, 1.993, 22.725], [-3.548, 4.94, 22.694], [-1.238, 0.108, 22.621], [-1.936, 3.056, 22.694]]}, "structure_relaxed_in_r2scan": {"lattice_angstrom": [[0.0, 5.808, 0.0], [-6.077, 0.0, 0.0], [0.998, 1.662, 40.106]], "species": ["Si", "Pd", "Pd", "Si", "Pd", "Pd", "Si", "Ga", "Si", "O", "O", "O", "O", "O", "O", "Ga", "Ga", "Ga", "Ga", "O", "O", "O", "O", "Ga", "Ga", "Ga", "Ga", "O", "O", "O", "O", "O", "O", "O", "O", "Ga", "Ga", "Ga", "Ga", "O", "O", "O", "O", "Ga", "Ga", "Ga", "Ga", "O", "O", "O", "O", "O", "O", "O", "O", "Ga", "Ga", "Ga", "Ga", "O", "O", "O", "O", "Ga", "Ga", "Ga", "Ga", "O", "O", "O", "O", "O", "O", "O", "O", "Ga", "Ga", "Ga", "Ga", "O", "O", "O", "O", "Ga", "Ga", "Ga", "O", "Ga", "O", "O", "O", "O", "Si", "O", "Ga", "Si", "Pd", "Pd", "Pd", "Si", "Si", "Pd", "Pd", "Si", "Si", "Pd", "Si", "Si", "Pd", "Pd", "Pd", "Si", "Si", "Pd", "Si", "Si", "Pd", "Pd"], "cartesian_positions_angstrom": [[-3.717, 5.402, -16.019], [-5.311, 1.444, -15.898], [-6.059, 4.316, -15.87], [-1.516, 2.461, -15.748], [-2.674, 4.222, -14.273], [-3.06, 1.386, -14.246], [-4.97, 2.972, -14.028], [-4.896, 5.49, -13.712], [-1.224, 1.308, -12.805], [-0.114, 2.645, -12.793], [-0.228, 0.045, -12.57], [-1.692, 1.511, -11.137], [-4.485, 4.304, -10.929], [-4.53, 1.762, -10.865], [-1.553, 4.093, -10.856], [-5.97, 3.098, -10.855], [-3.074, 2.97, -10.689], [-1.537, 5.752, -10.052], [-4.563, 0.124, -10.051], [-0.023, 0.074, -9.025], [-3.036, 0.071, -8.995], [-0.004, 2.913, -8.897], [-3.024, 2.894, -8.804], [-4.576, 2.939, -7.835], [-1.49, 2.943, -7.818], [-0.003, 5.766, -7.054], [-3.04, 5.755, -7.055], [-4.568, 4.557, -6.979], [-1.512, 4.559, -6.963], [-4.569, 1.343, -6.875], [-1.508, 1.346, -6.864], [-3.04, 0.16, -5.045], [0.002, 0.162, -5.035], [-3.038, 2.77, -4.931], [0.0, 2.77, -4.931], [-1.519, 1.561, -4.864], [-4.557, 1.561, -4.864], [-3.038, 4.38, -4.054], [0.0, 4.38, -4.054], [-1.519, 4.423, -3.02], [-4.557, 4.423, -3.02], [-1.519, 1.426, -2.931], [-4.557, 1.426, -2.931], [0.0, 1.469, -1.897], [-3.038, 1.469, -1.897], [-1.519, 4.288, -1.087], [-4.557, 4.288, -1.087], [0.0, 3.079, -1.02], [-3.038, 3.079, -1.02], [0.0, 5.69, -0.913], [-3.038, 5.69, -0.913], [-1.519, 4.504, 0.913], [-4.557, 4.504, 0.913], [-1.519, 1.308, 1.02], [-4.557, 1.308, 1.02], [0.0, 0.099, 1.087], [-3.038, 0.099, 1.087], [-1.519, 2.918, 1.897], [-4.557, 2.918, 1.897], [0.0, 2.961, 2.931], [-3.038, 2.961, 2.931], [0.0, 5.772, 3.02], [-3.038, 5.772, 3.02], [-4.557, 0.006, 4.054], [-1.519, 0.006, 4.054], [0.0, 2.826, 4.864], [-3.038, 2.826, 4.864], [-4.557, 1.616, 4.931], [-1.519, 1.616, 4.931], [-4.555, 4.228, 5.049], [-1.52, 4.226, 5.038], [-0.012, 3.036, 6.871], [-3.02, 3.036, 6.875], [-0.011, 5.647, 6.961], [-3.028, 5.625, 7.01], [-4.571, 4.438, 7.052], [-1.51, 4.425, 7.058], [-2.984, 1.449, 7.845], [-0.008, 1.443, 7.847], [-4.532, 1.496, 8.818], [-1.498, 1.461, 8.931], [-4.617, 4.299, 8.982], [-1.517, 4.301, 9.033], [-3.085, 4.472, 9.947], [-0.02, 4.211, 10.132], [-4.573, 1.407, 10.699], [-3.057, 0.279, 10.837], [-1.367, 1.192, 10.922], [-6.05, 2.566, 10.941], [-5.945, 0.047, 10.961], [-3.242, 2.988, 11.106], [-1.491, 4.281, 12.613], [-2.685, 3.207, 12.701], [-1.885, 1.664, 12.787], [-0.382, 4.25, 14.167], [-2.644, 1.207, 14.288], [-4.197, 3.125, 14.434], [-4.826, 0.302, 14.435], [-1.236, 0.159, 15.924], [-5.8, 2.032, 15.843], [-3.453, 4.906, 15.903], [-1.933, 3.008, 16.031], [-4.322, 3.094, 17.531], [-0.473, 4.133, 17.573], [-2.711, 1.19, 17.597], [-4.965, 0.201, 17.575], [-5.712, 2.04, 19.249], [-3.552, 4.902, 19.249], [-1.251, 0.162, 19.276], [-1.954, 3.058, 19.216], [-4.322, 3.084, 20.991], [-0.517, 4.102, 20.912], [-2.712, 1.24, 20.91], [-4.97, 0.175, 20.914], [-5.79, 2.008, 22.67], [-3.554, 4.956, 22.628], [-1.256, 0.114, 22.539], [-1.944, 3.082, 22.609]]}}], "notes_on_the_results": {"why_null": "Values of interface_energy_J_per_m2 and interface_energy_with_no_reservoir_J_per_m2 that aren't known to be sound are left out.", "notes": ["at electron barriers under 0.31 eV the Fermi level is inside r²SCAN's own conduction band, whose electrons may hold the barrier up", "the search could add or remove atoms at the chemical potentials given, as if from a reservoir", "the valence edge is the highest level on the k-mesh, without spin–orbit coupling, so the gap and the hole barrier may be a little over this method's converged values"]}, "run_times": ["structure search with the learned potential PET-MAD (118 atoms): 521 s on 16 vCPUs (AMD EPYC).", "r²SCAN relaxation of a contact's cell (118 atoms): 499 s on 16 vCPUs (Intel Xeon).", "r²SCAN single point of a contact's cell (118 atoms): 112 s on 16 vCPUs (Intel Xeon).", "r²SCAN single point of the bulk semiconductor in the DFT code (10 atoms): 6 s on 16 vCPUs (AMD EPYC).", "r²SCAN single points of the bulk references in the DFT code, 5 runs (1 to 10 atoms): 3 to 21 s each on 8 vCPUs (AMD EPYC, Intel Xeon).", "r²SCAN single points of the bulk references in the DFT code (2 atoms): 5 s on 16 vCPUs (AMD EPYC)."]}